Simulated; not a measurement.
{"formula": "BaSe", "space_group": "Fm-3m", "property": "point defect", "of": {"defect": "Br on Se's site"}, "method": {"name": "HSE06 supercell at one k-point, with the atoms held where r²SCAN+rVV10 left them after a search in PBEsol, and corrected for its size", "program": "VASP 6.6.1, with our DFT code for the band gap and the permittivities, and pydefect 0.10.1 for the correction", "known_error": "Twenty donors' levels were 0.13 eV from measured ones on average, but the eight deeper than 0.1 eV were 0.3 off and the worst 1.2."}, "notes": ["Charges from +1 to −1 were calculated, in a supercell of 54 atoms whose images lie 14.0 Å apart. There, at one mean-value k-point, away from Γ, VASP relaxed nine defect structures with PBEsol, and then, with r²SCAN+rVV10, the best at each charge that the defect held. A relaxation stops, often at its first step in the second functional, once it is predicted to gain under 4 meV more in the first or 8 meV in the second, and that gain is counted. One that runs out of steps may have up to 50 meV left. The size correction (after Kumagai and Oba) uses a static permittivity of 11.9.", "Only the nearest neighbours are listed, so longer bonds may be left out.", "The remaining notes are on the crystal's structure and ground state.", "The gap in r²SCAN+rVV10 is typically 20 to 30% too narrow, by our tests."], "caution": "Some of these results are doubtful; see the notes after them.", "structure": {"cell": {"a": 6.609}, "sites": [["Ba", "4a", 0, 0, 0], ["Se", "4b", 0.5, 0.5, 0.5]], "relaxed_in": "r²SCAN+rVV10", "starting_structure": "a measured one from the Crystallography Open Database"}, "values": {"host_band_gap_eV": 2.81, "stable_charges": [1, 0], "transition_levels": [{"charges": "+1/0", "above_valence_band_eV": 2.77, "below_conduction_band_eV": 0.04, "kind": "shallow donor"}]}, "ground_state": {"method": "r²SCAN+rVV10", "program": "our DFT code", "energy_above_hull_meV_per_atom": 0, "magnetic_order": "none"}, "notes_on_the_results": {"notes": ["VASP then ran HSE06 on two of the defect's structures and on the perfect cell, with the atoms held. Those are the states that were stable in r²SCAN or might become so, and the hybrid hasn't tested any other charge. The valence-band top is the perfect cell's highest level, moved by r²SCAN's step from its k-point to the true top, and the gap of 2.8 eV is HSE06's by our DFT code.", "As the Fermi level rises through the gap, the defect's charge goes from +1 to 0. (+1/0) is shallow: no deeper state of its electron was found, and a hydrogen-like model with a calculated band mass of 0.4 free-electron masses binds it by roughly 0.038 eV. No negative state was found to be stable in the gap.", "Counting from the valence-band top, the study from r²SCAN+rVV10's energies, in the same gap, has (+1/0) shallow, about 0.038 eV from the conduction-band bottom by a hydrogen-like model.", "At a charge of +1, it has 6 Ba at 3.42 Å, where Se had 6 Ba at 3.30 Å.", "In HSE06 some of the charge is in a band at a charge of 0, so that state is left out.", "At a charge of −1 the extra electrons spread widely from each of the search's usual starting structures that settled in PBEsol, whose conduction band lies too low. So three distorted starting structures were relaxed again at a k-point where that band lies 0.25 eV higher. None gave a settled structure with those electrons localised in the gap. A DX centre isn't ruled out.", "These further numbers aren't settled. A state at a charge of 0 isn't counted, since some of the charge is in a band. If it is counted, then by HSE06's own states, at +1 and 0, (+1/0) lies 0.06 eV inside the conduction band. The energy of so spread an electron depends on the cell. At its one k-point, the perfect crystal's lowest empty level lies 0.29 eV above the conduction-band bottom, and the electron gains up to 0.07 eV by exchange with itself.", "A shallow level's depth isn't the hybrid's own, since the model takes its mass and permittivity from the study in r²SCAN. HSE06 often makes so wide a gap too narrow, by a few tenths of an eV or, in the widest, by over 2 eV, so levels may lie further from one edge or both than is given, and one just inside the true gap may be missed."]}, "run_times": {"this_property": ["Our DFT code, r²SCAN single point, 2 runs (2 atoms): 5 s (5×5×5 k-mesh) and 5 s (8×8×8 k-mesh) on 4 vCPUs (AMD EPYC).", "Our DFT code, r²SCAN single point with band energies, 4 runs (2 atoms): from 4 s (5×5×5 k-mesh, bands at 11 k-points) to 6 s (5×5×5 k-mesh, bands at 47 k-points) on 4 vCPUs (AMD EPYC), summing to 20 s.", "Our DFT code, HSE06 single point with band energies (2 atoms, 5×5×5 k-mesh, bands at 2 k-points): 10 s on 16 vCPUs (AMD EPYC).", "Our DFT code, r²SCAN DFPT Γ-point phonons, permittivity and Born charges with their ground state (2 atoms, 6×6×6 k-mesh, further k-points of its own for the field's response): 13 s on 4 vCPUs (AMD EPYC).", "pydefect, finite-size charge corrections, 9 runs: 2 to 3 s each on 4 vCPUs (AMD EPYC), summing to 26 s.", "Its runs, timed or not, include those on the perfect crystal, and the semilocal search for the defect's structures."]}}